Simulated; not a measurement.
{"formula": "Ce2O3", "space_group": "P-3m1", "property": "relaxed structure and ground state", "method": {"name": "r²SCAN0", "program": "dft", "in_general": "The crystal is relaxed with density functional theory in a plane-wave PAW code, using r²SCAN0, a hybrid of r²SCAN with a quarter of exact exchange, with spin. DFT starts from a learned potential's guess (PET-MAD or PET-OMat) where that lies near the starting structure, and from the starting structure too where the guess goes far. A few collinear magnetic orders are tried wherever a moment survives, and the relaxation keeps the starting symmetry unless such an order lowers it. All this is at 0 K, for perfectly ordered crystals, without zero-point energy, spin–orbit coupling, a Hubbard U or long-range dispersion forces. Here r²SCAN relaxes each crystal first and searches its magnetic orders. r²SCAN0 then relaxes it again on a coarser k-mesh, and its energy is corrected to the usual mesh by the change that r²SCAN shows between the two. In HSE06, where we tested it, that leaves an error of about 2 meV per atom in an insulator, and up to 20 in a metal. Where both functionals give a crystal no moments and a gap of over 0.15 eV, and r²SCAN shows that the coarser mesh displaces its structure, that is corrected in the same way.", "caveats": ["Elemental Ce has several states of the f electrons in r²SCAN0, and we haven't checked that the lowest is found. So a formation energy is less sure than usual.", "A structure of 1926 has it in P321. This is the accepted one, in P-3m1."]}, "notes": ["Ce's 4f electrons are in the valence. Functionals often place such levels poorly, and we haven't tested r²SCAN0 on them.", "Elemental Ce has several states of the f electrons in r²SCAN0, and we haven't checked that the lowest is found. So a formation energy is less sure than usual."], "structure": {"cell": {"a": 3.866, "c": 6.067}, "sites": [["Ce", "2d", "1/3", "2/3", 0.2459], ["O", "1a", 0, 0, 0], ["O", "2d", "1/3", "2/3", 0.6457]], "relaxed_in": "r²SCAN0", "starting_structure": "a calculated one from the Materials Project", "before_relaxation": {"space_group": "P-3m1", "cell": {"a": 3.871, "c": 5.896}, "sites": [["Ce", "2d", "1/3", "2/3", 0.2387], ["O", "1a", 0, 0, 0], ["O", "2d", "1/3", "2/3", 0.6489]]}}, "values": {"volume_Å3_per_atom": 15.7, "density_g_per_cm3": 6.94, "formation_energy_eV_per_atom": -3.8, "band_gap_eV": 4.05, "least_direct_gap_eV": 4.11, "magnetic_order": "antiferromagnetic", "net_spin_moment_μB_per_formula_unit": 0.0, "largest_atomic_spin_moment_μB": 0.93}, "notes_on_the_results": {"notes": ["Relaxed Ce₂O₃: space group P-3m1, 5 atoms in the primitive cell, 15.70 Å³ per atom, 6.94 g/cm³", "Neighbours: Ce has 7 O (3 at 2.33, 1 at 2.43 and 3 at 2.68 Å). O1 has 6 Ce at 2.68 Å. O2 has 4 Ce (3 at 2.33 and 1 at 2.43 Å). The shortest Ce–Ce distance is 3.73 Å.", "Formation energy: −3.800 eV per atom, from distorted fcc Ce (space group I4/mmm, ferromagnetic in the lowest state that our search found in r²SCAN0) and O₂ molecules.", "Magnetism: antiferromagnetic, with no net moment. Spins are opposed in all of the Ce–Ce pairs at 3.73 Å and in all at 3.81 Å. The spins form alternating (001) layers, 3.1 Å apart. The pairs that O bridges at over 140° are Ce–O–Ce at 5.37 Å (180°), all opposed. The moments within atomic spheres, whose radii are about 0.4 of each atom's shortest bond and so grow with it, are Ce ±0.93 μB. r²SCAN searched the magnetic orders from 16 collinear starts, and its best with opposed spins was then relaxed in r²SCAN0, as were parallel spins. In r²SCAN0 it lies 1.5 meV per Ce below them. In r²SCAN itself, the best order with opposed spins lies 2.9 meV per Ce below parallel spins.", "r²SCAN had relaxed the crystal to 15.74 Å³ per atom.", "Band gap (r²SCAN0): 4.05 eV, indirect, from Γ to K. The least direct gap is 4.11 eV, at K. On this structure r²SCAN's gap is 0.57 eV, and direct."]}, "run_times": {"this_calculation": ["r²SCAN single point, 19 runs: from 3 s (5 atoms, 288 k-points, light settings) to 1.8 min (5 atoms, 480 k-points, spin-polarised) on 4 vCPUs, summing to 11 min.", "r²SCAN single point, 13 runs (spin-polarised): from 19 s (20 atoms, 72 k-points, light settings) to 13 min (20 atoms, 288 k-points) on 16 vCPUs, summing to 35 min.", "r²SCAN relaxation, 8 runs (spin-polarised): from 26 s (5 atoms, 600 k-points, 8 steps) to 26 min (20 atoms, 288 k-points, 5 steps) on 16 vCPUs, summing to 71 min.", "r²SCAN relaxation (20 atoms, 288 k-points, spin-polarised, 4 steps): 17 min on 32 vCPUs (AMD EPYC).", "r²SCAN relaxation, with its SCF unconverged, 4 runs (spin-polarised): from 27 s (5 atoms, 480 k-points) to 3.6 min (20 atoms, 288 k-points) on 16 vCPUs (AMD EPYC), summing to 6.2 min.", "r²SCAN0 single point, 5 runs (spin-polarised): from 67 s (5 atoms, 108 k-points) to 53 min (20 atoms, 48 k-points) on 16 vCPUs, summing to 1.9 h.", "PBEsol+U single point, 5 runs (spin-polarised): from 3 s (5 atoms, 36 k-points) to 49 s (20 atoms, 8 k-points) on 4 vCPUs (AMD EPYC), summing to 99 s.", "PBEsol+U search for the lowest filling of the orbitals, 2 runs (spin-polarised, light settings): 12 s (5 atoms, 36 k-points) and 50 s (20 atoms, 8 k-points) on 4 vCPUs (AMD EPYC).", "r²SCAN0 relaxation, 2 runs (spin-polarised): 30 min (5 atoms, 192 k-points, 5 steps) and 45 min (20 atoms, 48 k-points, 4 steps) on 16 vCPUs (Intel Xeon).", "r²SCAN single point with band energies (5 atoms, 480 k-points, bands at 390 k-points, spin-polarised): 19 s on 16 vCPUs (AMD EPYC).", "r²SCAN single point with band energies, 2 runs (5 atoms, 480 k-points, spin-polarised): 2.0 min (bands at 9 k-points) and 2.1 min (bands at 23 k-points) on 4 vCPUs (Intel Xeon).", "r²SCAN0 single point with band energies (5 atoms, 108 k-points, bands at 1 k-point, spin-polarised): 3.0 min on 16 vCPUs (Intel Xeon).", "Together these used 91 vCPU-hours."]}}